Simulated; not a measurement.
{"fragment": "CH3CH(CH2)NCH", "formula": "C4H7N", "face": "CoAl(110)", "about": "Part of a network of reactions for the thermal atomic layer deposition of CoAl on itself. The slab was cut from the crystal at rev-vdW-DF2's lattice (a = 2.839 Å), and is 6.2 Å thick, with its lowest 50% of atoms held and Al and Co outermost. It's the face that NiAl and RhAl have lowest in rev-vdW-DF2, and its surface energy is 5% above that of CoAl's own lowest, (210), at the middle of the film's range of chemical potentials. In rev-vdW-DF2's tests of this slab with Cl, CO and an adatom, a finer k-mesh than the energies' moved an energy of adsorption by up to 0.02 eV (0.8%), a wider cell (where the site was the same) by 0.006 eV (0.3%), and more held layers by 0.04 eV (1.9%), where the percentages are of those energies' mean size. The clean slab has no moment in rev-vdW-DF2, but r²SCAN+rVV10 has a magnetic state that is 41 meV an atom lower, which isn't used.", "method": "Plane-wave PAW DFT. rev-vdW-DF2 made the structures and vibrations, from starts that learned potentials proposed, and r²SCAN+rVV10, optB88-vdW and RPBE are single points on those structures. optB88-vdW is close kin to rev-vdW-DF2, so their agreement shows little, and RPBE has no dispersion, so it binds large fragments too weakly. A star marks what is adsorbed. Each fragment is alone in its cell on a clean face, where a film that grows is crowded and rough. Energies are electronic, with no zero-point energy unless they say so. The slab is Al32Co32, with its lowest 32 atoms held, in a cell of 0.91 nm² by 22.5 Å, with a dipole correction. Its k-mesh is 2×2 shifted for structures and 3×3 shifted for energies, which are extrapolated from a Gaussian smearing of 0.2 eV. Each energy had a search for lower electronic states. rev-vdW-DF2's also tested for a magnet, and the other methods have spin only where it found one. Free molecules and solids were relaxed in rev-vdW-DF2 too, in cells and meshes of their own, and each method has one cutoff for them and the slab. Atoms count as bonded within 1.22 times the sum of their covalent radii plus 0.1 Å, and hollows of different stacking aren't told apart. Wavenumbers are with the slab held still, so by the reduced mass the stretch of a bond to one of its atoms is too low, by up to about half where that atom is much the lighter.", "search": "The learned potential PET-MAD relaxed 64 starts, which were made by docking it at random sites. It then tried 32 changes to the lowest. Another learned potential relaxed 96 more starts. DFT relaxed 5 of the proposed structures.", "known_errors": ["Against 9 binding energies of H, O and small molecules on Ru, Rh and Ir, derived from measurements, the mean absolute error was 0.33 eV (29% of the mean size) in rev-vdW-DF2, 0.49 (43%) in r²SCAN+rVV10, 0.33 (29%) in optB88-vdW and 0.29 (25%) in RPBE. In rev-vdW-DF2, all of them were too strong. RPBE's error is mostly that of NH₃ and two alkanes, which it binds too weakly or not at all. In rev-vdW-DF2, 7 differences between them of over 0.2 eV (0.61 on average) were 25% off, and 100% had the right sign. So rev-vdW-DF2 missed our pass mark (0.2 eV and 25%, with differences under 50% off and 85% right in sign). Trends between faces are barely tested. No measured case had a halogen, a precursor or a large ligand, or was on Mo or a compound.", "A random 75 early fragments were searched again, about three times as hard and from another seed. In rev-vdW-DF2 that found a state over 0.1 eV lower (3% of a mean formation energy) in 6 of them, by at most 0.8 eV. The larger ones among them had had about 50 to 65 starts on PET-MAD, where later ones have 112."], "first_starts_that_became_something_else_on_PET-MAD": {"CH3CH(CH2)NC* + H*": 3, "cyclo[CH(CH3)CH2CHN]*": 1, "CH3C(CH2)NCH* + H*": 1, "CH3CHCH2* + HCN*": 1}, "formation_energy_eV": {"reaction": "4 CH4(g) + NH3(g) → CH3CH(CH2)NCH* + 6 H2(g)", "rev-vdW-DF2": 2.86, "r²SCAN+rVV10": 3.07, "optB88-vdW": 2.89, "RPBE": 4.8, "range": "1.94 eV, 57% of their mean size (0.21 eV without RPBE)", "signs": "agree"}, "in_rev-vdW-DF2": {"bonded": "C to 1 Al and 2 Co; N to 1 Al and 1 Co; C to 1 Al and 1 Co", "bonds_to_the_slab_Å": {"C1–Co(s)": [1.92, 2.08], "C1–Al(s)": [2.55], "N3–Al(s)": [1.9], "N3–Co(s)": [2.0], "C6–Al(s)": [2.14], "C6–Co(s)": [2.23]}, "own_bonds_Å": {"C1–N3": 1.38, "N3–C4": 1.48, "C4–C6": 1.55, "C4–C9": 1.53}, "bader_charge_e": -1.53, "bader_charges_e": {"C1": -0.01, "N3": -1.35, "C4": 0.33, "C6": -0.6, "C9": 0.02}, "work_function_eV": {"clean": 5.0, "with_it": 4.16}, "d_band_centre_of_the_bonded_atoms_when_clean_eV": -0.72, "largest_move_of_a_slab_atom_Å": 0.22, "wavenumbers_cm-1": "79 143 208 229 251 263 303 418 446 472 517 602 606 785 819 884 961 1003 1058 1111 1130 1190 1210 1270 1285 1334 1351 1434 1439 2641 2907 2920 2930 2977 3002 3019", "poses_and_their_eV_above_it_on_the_structures_mesh": [["C to 1 Al and 2 Co; N to 1 Al and 1 Co; C to 1 Al and 1 Co", 0.0], ["C to 1 Al and 2 Co; N to 1 Al and 1 Co; C to 1 Al and 1 Co", 0.02], ["C to 1 Al and 2 Co; N to 1 Al and 1 Co; C to 1 Al and 1 Co", 0.25], ["C to 1 Al and 2 Co (×2); N to 1 Al and 2 Co", 0.43]], "structure_Å": "C1 0.00 0.00 1.36; H2 -0.46 0.35 2.31; N3 1.38 -0.02 1.33; C4 2.36 0.31 2.38; H5 2.19 1.34 2.73; C6 3.75 0.22 1.71; H7 4.50 0.81 2.26; H8 4.12 -0.84 1.80; C9 2.21 -0.67 3.55; H10 2.96 -0.46 4.32; H11 1.21 -0.60 4.00; H12 2.36 -1.71 3.19; Al(s) -1.63 1.38 -0.03; Co(s) -0.77 -0.93 -0.13; Co(s) 0.80 1.23 -0.12; Al(s) 1.81 -1.18 -0.12; Al(s) 3.34 1.34 -0.07; Co(s) 4.26 -0.95 -0.12"}, "run_times": ["a search for a fragment's poses with the learned potential PET-MAD (76 atoms): 214 s on 16 vCPUs (AMD EPYC).", "relaxations with a learned potential, and not DFT (76 atoms): 21 s on one shared H100.", "rev-vdW-DF2 relaxation of a slab, 6 runs (64 to 76 atoms): 17 to 69 s each on 16 vCPUs (AMD EPYC).", "rev-vdW-DF2 single point on a slab, with a search for lower electronic states, 3 runs (64 to 76 atoms): 11 to 262 s each on 16 vCPUs (AMD EPYC).", "r²SCAN+rVV10 single point on a slab, with a search for lower electronic states, 2 runs (64 to 76 atoms): 60 to 62 s each on 16 vCPUs (AMD EPYC).", "optB88-vdW single point on a slab, with a search for lower electronic states, 2 runs (64 to 76 atoms): 23 to 29 s each on 16 vCPUs (AMD EPYC).", "RPBE single point on a slab, with a search for lower electronic states, 2 runs (64 to 76 atoms): 15 to 20 s each on 16 vCPUs (AMD EPYC).", "rev-vdW-DF2 force constants of an adsorbate by finite differences in the DFT code, 2 runs (76 atoms): 259 to 277 s each on 16 vCPUs (AMD EPYC)."]}